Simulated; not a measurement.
{"step": "SiH4* → SiH3* + H*", "covered_by": "PF3*, 3 in the cell, or 3.1 a nm²", "face": "CsCl-type RuSi(110)", "about": "Part of a network of reactions for the thermal atomic layer deposition of RuSi on itself. The slab was cut from the crystal at rev-vdW-DF2's lattice (a = 2.931 Å), and is 6.3 Å thick, with its lowest 50% of atoms held and Ru and Si outermost. In rev-vdW-DF2 it had the lowest surface energy of 8 endings of 5 low-index faces that aren't polar, each in its smallest cell, at chemical potentials midway between those of the film's equilibria with its two neighbouring solids. In rev-vdW-DF2's tests of this slab with Cl, CO and an adatom, a finer k-mesh than the energies' moved an energy of adsorption by up to 0.03 eV (1.5%), a wider cell (where the site was the same) by 0.02 eV (1.1%), and more held layers by 0.04 eV (2.2%), where the percentages are of those energies' mean size. The film is taken to be this form of the crystal, though it may grow in another, or be amorphous.", "method": "Plane-wave PAW DFT in our DFT code. rev-vdW-DF2 made the structures and vibrations, from starts that learned potentials proposed, and r²SCAN+rVV10, optB88-vdW and RPBE are single points on those structures. optB88-vdW is close kin to rev-vdW-DF2, so their agreement shows little. RPBE has no dispersion, so it binds large fragments too weakly, to the slab and to each other. A star marks what is adsorbed. Energies are electronic, with no zero-point energy unless they say so. PET-MAD ran with D3 dispersion. The slab is Ru32Si32, with its lowest 32 atoms held, in a cell of 0.97 nm² by 22.5 Å, with a dipole correction. Its k-mesh is 2×2 shifted for structures and 3×3 for energies, which are extrapolated from a Gaussian smearing of 0.2 eV. Each energy had a search for lower electronic states. rev-vdW-DF2's also tested for a magnet, and the other methods have spin only where it found one. In a bond or a structure the slab's atoms are marked (s) and the layer's (l), and z is from the slab's highest atom under the layer alone. Atoms count as bonded within 1.22 times the sum of their covalent radii plus 0.1 Å, and hollows of different stacking aren't told apart. Wavenumbers are with the slab held still, so by the reduced mass the stretch of a bond to one of its atoms is too low, by up to about half where that atom is much the lighter. The layer is held still too, so the stretch of a heavy atom's bond to one of its light atoms can be several times too low. The layer's copies are spectators, and whatever the equation names is added to them. Every structure has that same count, which stay whole on the slab but are arranged anew, and its energy is taken against the layer alone, as its own search arranged it, which needn't be the lowest way. What is added can squeeze the spectators into the rest of a small cell, which can cost more than on a wide face at this coverage. Only a metal atom that is added, bare or in a complex, may bond to spectators, and not if one of its ligands is their like. Any other bond to one counts as another species, and so as another step. Whether such a layer would form, or last at a process's temperature, isn't tested here. Each reactant and product is at its lowest found, in a cell of its own with the whole layer. But SiH4* was sought by landing the free molecule, so a lower form may lie behind a barrier. A path may pass through such a form, and the values still count from the given one.", "the_layer_alone_in_rev-vdW-DF2": {"copies_by_their_bonds": {"P to 1 Ru": 3}}, "search": "The learned potential PET-MAD began 18 scans and 40 guesses with the bonds half made, tried tops in 64 further arrangements of the spectators, and refined the lowest. DFT tried 3 of its lowest paths, and a lower one may exist. Moves between sites, of the spectators too, are taken to be faster than the step.", "known_errors": ["Against 15 barriers of small molecules on Ru, Rh, Ir and NiAl, derived from measurements (three are those of functionals that match molecular beams, one of them RPBE), the mean absolute error was 0.41 eV (46% of the mean size) in rev-vdW-DF2, 0.50 (55%) in r²SCAN+rVV10, 0.35 (39%) in optB88-vdW and 0.16 (18%) in RPBE. On average rev-vdW-DF2 put the 7 from the gas 0.56 eV (77%) too low, the 5 splittings on the surface 0.29 eV (31%) too low and the 3 recombinations 0.28 eV (22%) too high. In rev-vdW-DF2, 29 differences between them of over 0.2 eV (0.87 on average) were 58% off, and 86% had the right sign. So rev-vdW-DF2 missed our pass mark (0.2 eV and 25%, with differences under 50% off and 85% right in sign). RPBE met it. Trends between faces are barely tested. No measured case had a halogen, a precursor or a large ligand, or was on Mo or a silicide.", "That check is of clean faces. Among spectators only two values were checked, water's binding among O on Ru and CO's barrier to burning among O on Rh (with 0.44 of a layer, against the measured 0.5), and the mean absolute error was 0.18 eV (20% of the mean size) in rev-vdW-DF2, 0.33 (37%) in r²SCAN+rVV10, 0.18 (21%) in optB88-vdW and 0.27 (30%) in RPBE. These are too few for a pass.", "A lower arrangement may exist. A fragment that is no step's reactant has seldom had such a start.", "Of 161 random states and tops on covered faces, a search twice as long from another seed found one lower by over 0.1 eV for 29 (18%), by 1.12 eV at most, and only a higher one for 25. It found one for 1 of the 2 that had none.", "In 14 random cases with no spin in the narrower cells, VASP's r²SCAN+rVV10 gave the saddles' heights over their two ends within 0.008 eV of this program's on average (1.0% of their mean size), and 0.04 eV at worst."], "outcome": "The top is a saddle that was converged on DFT's forces, with a negative curvature along its mode. DFT relaxations from its two sides gave the structures before and after it. Those could stop at 0.05 eV/Å, so either may be a shelf and no true minimum.", "top_above_the_reactants_eV": {"covered": {"rev-vdW-DF2": 0.29, "r²SCAN+rVV10": 0.29, "optB88-vdW": 0.3, "RPBE": 0.32, "range": "0.03 eV, 10% of their mean size (0.01 eV without RPBE)"}, "clean": {"rev-vdW-DF2": 0.35, "r²SCAN+rVV10": 0.44, "optB88-vdW": 0.36, "RPBE": 0.41}}, "top_above_the_free_molecule_eV": {"covered": {"rev-vdW-DF2": -0.97, "r²SCAN+rVV10": -1.09, "optB88-vdW": -0.81, "RPBE": -0.12, "range": "0.97 eV, 130% of their mean size (0.28 eV without RPBE)", "signs": "agree"}, "clean": {"rev-vdW-DF2": -1.21, "r²SCAN+rVV10": -1.34, "optB88-vdW": -1.01, "RPBE": -0.53}}, "top_above_the_products_eV": {"covered": {"rev-vdW-DF2": 0.46, "r²SCAN+rVV10": 0.52, "optB88-vdW": 0.48, "RPBE": 0.41, "range": "0.11 eV, 24% of their mean size (0.06 eV without RPBE)"}, "clean": {"rev-vdW-DF2": 0.35, "r²SCAN+rVV10": 0.4, "optB88-vdW": 0.38, "RPBE": 0.38}}, "reaction_energy_eV": {"covered": {"rev-vdW-DF2": -0.17, "r²SCAN+rVV10": -0.23, "optB88-vdW": -0.18, "RPBE": -0.09, "range": "0.14 eV, 84% of their mean size (0.06 eV without RPBE)", "signs": "agree"}, "clean": {"rev-vdW-DF2": 0.0, "r²SCAN+rVV10": 0.05, "optB88-vdW": -0.03, "RPBE": 0.03}}, "rise_of_the_top_from_the_clean_face_eV": {"rev-vdW-DF2": 0.24, "r²SCAN+rVV10": 0.24, "optB88-vdW": 0.2, "RPBE": 0.41, "range": "0.21 eV, 77% of their mean size (0.04 eV without RPBE)", "signs": "agree"}, "entrance": "PET-MAD pressed the molecule through the layer onto the slab and lifted it off in several ways, and DFT relaxed only the highest point of the lowest one or two, with the height of its centre held and springs that keep its bonds from stretching far, which can raise it. A point whose layer then moved by over 0.8 Å is passed over, so the easiest way in may be lower. It lay 4.6 Å from the slab, and at -0.14 eV against the free molecule in rev-vdW-DF2. So no clear barrier over the gas was seen, but the potential may hide one further in. The layer moved by up to 0.4 Å in that relaxation, so a point further in may lie higher.", "rates": {"about": "By transition-state theory, at kT/h over the highest in free energy of the top and the two sides, with no tunnelling, diffusion or count of equivalent paths. Where two fragments meet, a constant is per site, and is to be multiplied by both coverages. The adsorbate's atoms vibrate harmonically on a rigid slab, with imaginary modes and those under 50 cm⁻¹ raised to that, which understates the entropy of what is loosely bound. They leave out the layer's own vibrations and the entropy of its arrangements.", "°C": [200, 300, 400], "forward": {"rev-vdW-DF2_zero_point_change_to_the_top_eV": -0.07, "rev-vdW-DF2_prefactor_over_the_top_at_300_°C_per_s": "8.7e+12", "log10_rate_constant_per_s": {"rev-vdW-DF2": [10.6, 11.0, 11.4], "r²SCAN+rVV10": [10.5, 11.0, 11.3], "optB88-vdW": [10.5, 11.0, 11.3], "RPBE": [10.2, 10.7, 11.1], "range": [0.4, 0.3, 0.3], "range_without_RPBE": [0.1, 0.0, 0.1]}}, "backward": {"rev-vdW-DF2_zero_point_change_to_the_top_eV": -0.05, "rev-vdW-DF2_prefactor_over_the_top_at_300_°C_per_s": "7.3e+12", "log10_rate_constant_per_s": {"rev-vdW-DF2": [8.5, 9.3, 9.8], "r²SCAN+rVV10": [7.8, 8.7, 9.4], "optB88-vdW": [8.3, 9.1, 9.7], "RPBE": [9.0, 9.7, 10.2], "range": [1.2, 1.0, 0.8], "range_without_RPBE": [0.7, 0.6, 0.4]}}, "from_the_gas": {"about": "Of an ideal gas that is trapped at every collision, and then either leaves or takes this step, on 15 sites a nm². It assumes a free way to where the path begins, which may be a ready hole in the layer, so the real chance may be orders of magnitude lower.", "collisions_per_site_and_s_at_10_Pa": [14000.0, 13000.0, 12000.0], "log10_chance_per_collision_if_the_way_in_is_free": {"rev-vdW-DF2": [0.0, 0.0, 0.0], "r²SCAN+rVV10": [0.0, 0.0, 0.0], "optB88-vdW": [0.0, 0.0, 0.0], "RPBE": [-1.5, -1.7, -1.8], "range": [1.5, 1.7, 1.8], "range_without_RPBE": [0.0, 0.0, 0.0]}}}, "in_rev-vdW-DF2": {"apart": {"SiH4*": "Si to 2 Ru; H to 1 Ru (×2)", "H*": "H to 1 Ru", "SiH3*": "Si to 2 Ru; H to 1 Ru"}, "along_the_path": {"before": {"eV_against_the_top_on_the_structures_mesh": -0.28, "parting_Si1–H4_Å": 1.83, "bonded": "Si to 2 Ru; H to 1 Ru (×2)"}, "top": {"eV_against_the_top_on_the_structures_mesh": 0.0, "parting_Si1–H4_Å": 3.23, "bonded": "Si to 2 Ru; H to 1 Ru and 1 Si; H to 1 Ru"}, "after": {"eV_against_the_top_on_the_structures_mesh": -0.38, "parting_Si1–H4_Å": 4.08, "bonded": "Si to 2 Ru; H to 1 Ru (×2)"}}, "at_the_top": {"bonds_to_the_slab_Å": {"Si1–Ru(s)": [2.4, 2.63], "H4–Ru(s)": [1.8], "H4–Si(s)": [1.82], "H5–Ru(s)": [1.76]}, "own_bonds_Å": {"Si1–H2": 1.5, "Si1–H3": 1.5, "Si1–H5": 1.67}, "bader_charge_e": -0.15, "bader_charges_e": {"Si1": 1.91, "H2": -0.63, "H3": -0.63, "H4": -0.31, "H5": -0.48}, "work_function_eV": {"the_layer_alone": 5.3, "with_it": 5.17}, "wavenumbers_cm-1": "449i 112 172 301 330 500 589 609 652 946 1275 1324 1474 2119 2130", "to_the_nearest_spectators_Å": ["H5–F(l) 2.56", "H2–F(l) 2.78", "Si1–F(l) 3.84"], "structure_Å": "Si1 0.00 0.00 1.94; H2 -0.98 0.71 2.83; H3 0.93 -0.75 2.85; H4 -1.11 -2.86 0.93; H5 0.99 1.30 1.65; Ru(s) 1.00 1.29 -0.11; Ru(s) -0.69 -1.01 -0.12; Si(s) 0.16 -3.56 -0.17; Ru(s) -2.35 -3.40 -0.27; F(l) 1.66 3.29 3.13; F(l) -3.17 2.42 2.97; F(l) 3.69 0.03 3.00"}}, "doubts": ["Some of these results are doubtful; see the notes after them."], "notes_on_the_results": {"doubts": ["In rev-vdW-DF2 1 of 2 starts of SiH4* on the clean face didn't stay as they were. The lowest of those became SiH3* + H*, 0.78 eV above the given state, which may be short-lived.", "On PET-MAD 7 of 32 starts of SiH4* on the clean face broke up, so it may split as it lands. Its state is only the lowest that stayed whole."]}, "run_times": ["a search for a fragment's layers with the learned potential PET-MAD (96 atoms): 1,677 s on 16 vCPUs (AMD EPYC).", "anneals by molecular dynamics, and relaxations with a learned potential, and not DFT (76 atoms): 158 s on one shared H100.", "relaxations with a learned potential, and not DFT (76 atoms): 2 s on one shared H100.", "rev-vdW-DF2 relaxation of a slab in our DFT code, 4 runs (76 atoms): 56 to 110 s each on 16 vCPUs (AMD EPYC).", "rev-vdW-DF2 single point on a slab in our DFT code, with a search for lower electronic states, 3 runs (76 to 81 atoms): 17 to 480 s each on 16 vCPUs (AMD EPYC, Intel Xeon).", "a search for a fragment's poses with the learned potential PET-MAD (69 atoms): 266 s on 16 vCPUs (AMD EPYC).", "a search for a step's saddles with the learned potential PET-MAD, 2 runs (69 to 81 atoms): 544 to 1,109 s each on 16 vCPUs (AMD EPYC, Intel Xeon).", "a search for a fragment's poses among spectators with the learned potential PET-MAD (81 atoms): 685 s on 16 vCPUs (Intel Xeon).", "rev-vdW-DF2 search for a saddle and its ends in our DFT code, with the learned potential PET-MAD choosing the steps (81 atoms): 439 s on 16 vCPUs (AMD EPYC).", "r²SCAN+rVV10 single point on a slab in our DFT code, with a search for lower electronic states, 2 runs (76 to 81 atoms): 123 to 152 s each on 16 vCPUs (AMD EPYC).", "optB88-vdW single point on a slab in our DFT code, with a search for lower electronic states, 2 runs (76 to 81 atoms): 46 to 138 s each on 16 vCPUs (Intel Xeon).", "RPBE single point on a slab in our DFT code, with a search for lower electronic states, 2 runs (76 to 81 atoms): 33 to 61 s each on 16 vCPUs (AMD EPYC, Intel Xeon).", "rev-vdW-DF2 force constants of an adsorbate by finite differences in our DFT code (81 atoms): 243 s on 16 vCPUs (AMD EPYC)."]}